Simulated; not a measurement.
{"formula": "Ca2In3PaTe6", "space_group": "C2/m", "property": "Bader charges", "method": {"name": "r²SCAN+rVV10, with Bader's analysis of the density", "program": "our DFT code", "known_error": "In our tests on over 100 crystals, our DFT code's and VASP's mean charges of an element differed by 0.01 e in the median, and by about 0.3 e at most, in perchlorates, where our DFT code's match a calculation with all the electrons."}, "notes": ["A Bader charge is not an oxidation state: in a salt it's usually smaller, and in an alloy it also counts how the atoms share the space.", "Our own script averages the atoms' charges, and gives any maximum of the density on a bond between two like atoms of a non-metal or metalloid to those atoms.", "The values leave out spin–orbit coupling.", "The remaining notes are on the crystal's structure and ground state.", "Few compounds of Pa have been made, so a missing competing phase is likelier than usual."], "caution": "The crystal's structure or ground state is in some doubt; see the notes after the results.", "values": {"mean_charges_e": {"Ca": 1.46, "In": 0.56, "Pa": 1.86, "Te": -1.07}, "mean_basin_volumes_Å3": {"Ca": 15.0, "In": 29.5, "Pa": 22.5, "Te": 44.1}}, "structure": {"cell": {"a": 7.686, "b": 13.259, "c": 8.357, "beta": 107.58}, "sites": [["Ca", "4g", 0, 0.1658, 0], ["In", "2c", 0, 0, 0.5], ["In", "4h", 0, 0.331, 0.5], ["Pa", "2b", 0, 0.5, 0], ["Te", "4i", 0.2613, 0, 0.2308], ["Te", "8j", 0.2325, 0.342, 0.2231]], "relaxed_in": "r²SCAN+rVV10", "starting_structure": "a calculated one from the Alexandria database"}, "ground_state": {"method": "r²SCAN+rVV10", "program": "our DFT code", "energy_above_hull_meV_per_atom": 59, "magnetic_order": "none"}, "notes_on_the_results": {"notes": ["The remaining notes are on the crystal's structure and ground state.", "In r²SCAN+rVV10, a gap as narrow as this crystal's is often half the real one, or less."]}, "run_times": {"this_property": ["Our DFT code, r²SCAN+rVV10 single point with Bader charges (12 atoms, 100 k-points): 21 s on 16 vCPUs (Intel Xeon)."]}}